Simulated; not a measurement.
{"formula": "CuPdAsS2", "space_group": "Cmc2_1", "property": "orbital make-up of the electronic states", "method": {"name": "r²SCAN, with Löwdin's projections of the states", "program": "our DFT code", "known_error": "In our tests on 61 crystals, our DFT code and VASP agreed within 0.05 eV on a centre and 1 point on a share nine times in ten, but another choice of orbitals often changes a share by 10 to 60% of itself, and typically moves a centre by 0.1 eV, or by 0.3 for an early metal's d and 0.7 for a metal's p."}, "notes": ["Our DFT code projects the states on free atoms' orbitals, made orthogonal by Löwdin's method, and our own script averages over energy, so counts and shares are approximate.", "A shell's centre is the mean energy of the middle 80% of its filled states, over all its element's atoms, and its marks are the means around their 10% and 90% points. Its count includes its share of the bonds, so a formally empty shell has one too.", "Energies are from the Fermi level, and states are counted down to −12 eV, or −17 for As 4s, As 4p and S 3p. A shell may have gaps between its marks, so its centre is a mean and needn't be a level. Weight in a distant band can pull a mark far out, and the centre too.", "Densities of states are of both spins, and are converged to about 5%, except beside narrow peaks and in dips. Those at the Fermi level are averaged over about 0.1 eV, so beside a steep edge they take in its tail.", "The rest of the states lies in shells that aren't named, such as most elements' outer s, or in no orbital, as between the atoms. Most metals' empty p shells aren't projected on, so their neighbours' counts and shares take in part of that weight.", "The remaining notes are on the crystal's structure and ground state.", "r²SCAN puts Cu's and Ag's filled d levels too high, so such a compound's gap is typically 0.6 to 1.1 eV too narrow, and can close."], "structure": {"cell": {"a": 3.766, "b": 15.821, "c": 5.917}, "sites": [["Cu", "4a", 0, 0.0514, 0], ["Pd", "4a", 0, 0.3251, 0.015], ["As", "4a", 0, 0.2675, 0.4049], ["S", "4a", 0, 0.0806, 0.6289], ["S", "4a", 0, 0.3823, 0.633]], "relaxed_in": "r²SCAN", "starting_structure": "a calculated one, made by putting other elements into a structure from the Materials Project or the Crystallography Open Database and relaxing it with the learned potential PET-OMat"}, "values": {"filled_shells": {"Cu 3d": {"electrons_per_atom": 9.6, "centre_eV": -2.42, "lower_mark_eV": -4.2, "upper_mark_eV": -0.9}, "Pd 4d": {"electrons_per_atom": 8.9, "centre_eV": -4.24, "lower_mark_eV": -6.1, "upper_mark_eV": -2.7}, "As 4s": {"electrons_per_atom": 1.7, "centre_eV": -11.48, "lower_mark_eV": -15.0, "upper_mark_eV": -5.7}, "As 4p": {"electrons_per_atom": 3.2, "centre_eV": -4.32, "lower_mark_eV": null, "upper_mark_eV": -1.3}, "S 3p": {"electrons_per_atom": 4.6, "centre_eV": -3.97, "lower_mark_eV": -6.3, "upper_mark_eV": -0.8}}, "states_at_the_fermi_level_per_eV_per_atom": 0.29, "mean_states_per_eV_per_atom_in_ranges_from_the_fermi_level": {"−1.5 to 0 eV": 0.61, "−0.3 to 0 eV": 0.32, "0 to 0.3 eV": 0.39, "0 to 1.5 eV": 0.3}, "shares_at_the_fermi_level_percent": {"S 3p": 43, "Pd 4d": 19, "Cu 3d": 19, "As 4p": 9, "As 4s": 5, "the rest": 6}, "states_at_the_fermi_level_per_eV_per_atom_of_its_element": {"Cu 3d": 0.27, "Pd 4d": 0.27, "As 4s": 0.075, "As 4p": 0.12, "S 3p": 0.31}}, "ground_state": {"method": "r²SCAN", "program": "our DFT code", "energy_above_hull_meV_per_atom": 0, "magnetic_order": "none"}, "notes_on_the_results": {"notes": ["Part of As 4p lies far down, among the s bands, which pull its lower mark down to −8.2 eV, so that isn't given as a value.", "Within 1.5 eV of the Fermi level the density of states, per eV and atom and averaged over about 0.1 eV, is highest (0.89) at the lower end of that range. Within 1.5 eV of the Fermi level it is lowest (0.12) at +1.00 eV."]}, "run_times": {"this_property": ["Our DFT code, r²SCAN single point with density of states (10 atoms, 600 k-points, 3,564-point k-mesh for the density of states): 75 s on 16 vCPUs (AMD EPYC)."]}}